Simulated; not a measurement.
{"formula": "LaOCl", "space_group": "P4/nmm", "property": "relaxed structure and ground state", "method": {"name": "AM05", "program": "VASP 6.6.1", "in_general": "The crystal is relaxed with density functional theory in VASP, a plane-wave PAW code, using AM05, a GGA functional, with spin. DFT starts from a learned potential's guess (PET-MAD or PET-OMat) where that lies near the starting structure, and from the starting structure too where the guess goes far. A few collinear magnetic orders are tried wherever a moment survives, and the relaxation keeps the starting symmetry unless such an order lowers it. All this is at 0 K, for perfectly ordered crystals, without zero-point energy, spin–orbit coupling, a Hubbard U or long-range dispersion forces. VASP gives the energies, forces and stresses, and our own optimiser moves the atoms and the cell, with the stress corrected for the finite cutoff."}, "structure": {"origin_choice": 2, "cell": {"a": 4.082, "c": 6.89}, "sites": [["La", "2c", 0.25, 0.25, 0.1746], ["O", "2a", 0.75, 0.25, 0], ["Cl", "2c", 0.25, 0.25, 0.6314]], "relaxed_in": "AM05", "starting_structure": "a measured one from the Crystallography Open Database", "before_relaxation": {"space_group": "P4/nmm", "origin_choice": 2, "cell": {"a": 4.12, "c": 6.883}, "sites": [["La", "2c", 0.25, 0.25, 0.1756], ["O", "2a", 0.75, 0.25, 0], ["Cl", "2c", 0.25, 0.25, 0.6299]]}}, "values": {"volume_Å3_per_atom": 19.13, "density_g_per_cm3": 5.51, "band_gap_eV": 4.03, "least_direct_gap_eV": 4.03, "magnetic_order": "none"}, "measured": ["Measured at 293 K: a = 4.120 Å and c = 6.883 Å (Maslen et al., Acta Crystallographica B, 1996; COD 2101549). The relaxed volume is 1.7% smaller. In the measured cell, the relaxed fractional coordinates put every atom within 0.01 Å of its measured place."], "notes_on_the_results": {"notes": ["Relaxed LaOCl: space group P4/nmm, 6 atoms in the primitive cell, 19.13 Å³ per atom, 5.51 g/cm³", "Neighbours: La has 4 O at 2.37 Å and 5 Cl (1 at 3.15 and 4 at 3.18 Å) [1 more Cl at 3.74 Å]. O has 4 La at 2.37 Å. Cl has 5 La (1 at 3.15 and 4 at 3.18 Å). The shortest La–La distance is 3.76 Å.", "Elemental O couldn't be calculated in AM05, so there is no formation energy.", "Elemental Cl couldn't be calculated in AM05, so there is no formation energy.", "Magnetism: no moments survive from a start with parallel spins.", "Band gap (AM05): 4.03 eV, direct, at Γ."]}, "run_times": {"this_calculation": ["VASP, AM05 single point, 2 runs (6 atoms): 32 s (75 k-points, spin-polarised, light settings) and 33 s (150 k-points) on 16 vCPUs (AMD EPYC).", "The learned potential PET-OMat, finite-difference Hessian to precondition DFT's relaxation (6 atoms): 9 s on 4 vCPUs (AMD EPYC).", "VASP, AM05 relaxation (6 atoms, 75 k-points, 3 steps): 74 s on 16 vCPUs (AMD EPYC).", "VASP, AM05 single point with band energies (6 atoms, 72 k-points, bands at 82 k-points): 56 s on 16 vCPUs (AMD EPYC).", "Together these used 53 vCPU-minutes."]}}